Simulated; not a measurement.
{"formula": "BaZrN2", "space_group": "P4/nmm", "property": "point defect", "of": {"defect": "C on N's site", "site": ["N", "2a", 0.75, 0.25, 0]}, "method": {"name": "HSE06 supercell at one k-point, with the atoms held where r²SCAN left them after a search in PBEsol, and corrected for its size", "program": "VASP 6.6.1, with our DFT code for the band gap and the permittivities, and pydefect 0.10.1 for the correction", "known_error": "Only two deep acceptors' levels were checked, which were 0.06 and 0.13 eV deeper than measured."}, "notes": ["Only the nearest neighbours are listed, so longer bonds may be left out.", "The remaining notes are on the crystal's structure and ground state.", "The gap in r²SCAN is typically 20 to 30% too narrow, by our tests."], "caution": "The crystal's structure or ground state is in some doubt; see the notes after the results.", "structure": {"origin_choice": 2, "cell": {"a": 4.17, "c": 8.404}, "sites": [["Ba", "2c", 0.25, 0.25, 0.3481], ["Zr", "2c", 0.25, 0.25, 0.9124], ["N", "2a", 0.75, 0.25, 0], ["N", "2c", 0.25, 0.25, 0.6755]], "relaxed_in": "r²SCAN", "starting_structure": "a calculated one from the Materials Project"}, "values": {"host_band_gap_eV": 2.07, "stable_charges": [0, -1], "transition_levels": [{"charges": "0/-1", "above_valence_band_eV": 0.47, "below_conduction_band_eV": 1.6}]}, "ground_state": {"method": "r²SCAN", "program": "our DFT code", "energy_above_hull_meV_per_atom": 0, "magnetic_order": "none"}, "notes_on_the_results": {"notes": ["Charges from +1 to −1 were calculated, in a supercell of 64 atoms whose images lie 11.8 Å apart. There, at one mean-value k-point, away from Γ, VASP relaxed seven defect structures with PBEsol, and then, with r²SCAN, the best at each charge that the defect held. A relaxation stops, often at its first step in the second functional, once it is predicted to gain under 4 meV more in the first or 8 meV in the second, and that gain is counted. One that runs out of steps may have up to 50 meV left. The size correction (after Kumagai and Oba) uses a static permittivity of 22 to 34 by axis. Of two sites it is on the one that is lowest at a charge of −1, by 0.72 eV in PBEsol. Its other charges were started only there, and on another site its levels may differ.", "VASP then ran HSE06 on two of the defect's structures and on the perfect cell, with the atoms held. Those are the states that were stable in r²SCAN or might become so, and the hybrid hasn't tested any other charge. The valence-band top is the perfect cell's highest level, moved by r²SCAN's step from its k-point to the true top, and the gap of 2.1 eV is HSE06's by our DFT code.", "As the Fermi level rises through the gap, the defect's charge goes from 0 to −1. (0/−1) lies 0.47 eV above the valence-band top and 1.60 eV below the conduction-band bottom. No positive state was found to be stable in the gap.", "Counting from the valence-band top, the study from r²SCAN's energies, in the same gap, has (0/−1) at 0.60 eV.", "At a charge of −1, it has 4 Zr at 2.21 Å, where N had 4 Zr at 2.21 Å. At a charge of 0, with one unpaired electron and 38% of the atoms' spin on one C, it has 4 Zr at 2.24 Å, where N had 4 Zr at 2.21 Å.", "The remaining notes are on the crystal's structure and ground state.", "Learned potentials relaxed some other structures of this formula and put them higher, and DFT didn't calculate them, so one may still be lower."]}, "run_times": {"this_property": ["Our DFT code, r²SCAN single point (8 atoms, 64 k-points): 3 s on 4 vCPUs (Intel Xeon 6975P-C).", "Our DFT code, HSE06 single point with band energies (8 atoms, 128 k-points, bands at 1 k-point): 24 s on 16 vCPUs (AMD EPYC).", "Our DFT code, r²SCAN single point with band energies (8 atoms, 128 k-points, bands at 4 k-points): 4 s on 4 vCPUs (Intel Xeon 6975P-C).", "Our DFT code, r²SCAN DFPT Γ-point phonons, permittivity and Born charges with their ground state (8 atoms, 144 k-points, further k-points of its own for the field's response): 68 s on 4 vCPUs (Intel Xeon 6975P-C).", "pydefect, finite-size charge corrections, 10 runs: 2 s each on 4 vCPUs, summing to 20 s.", "Its runs, timed or not, include those on the perfect crystal, and the semilocal search for the defect's structures."]}}